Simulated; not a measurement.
{"formula": "V6Zn2C", "space_group": "P-62m", "property": "electric field gradients and quadrupole couplings", "method": {"name": "r²SCAN", "program": "dft", "known_error": "In our tests on 74 crystals, 83 quadrupole couplings of various elements lay typically 10% from the measured ones, and within 25% four times in five, though small ones can be far off."}, "notes": ["The gradients are for atoms at rest. Vzz is the tensor's principal value of largest size. A coupling is the size of eQVzz/h, for the isotope's tabulated quadrupole moment Q (Stone, IAEA, INDC(NDS)-0833, 2021). A site's number counts its element's sites in the structure's order."], "caution": "Some of these results are doubtful; see the notes after them.", "values": {"sites": {"V1": {"Vzz_1e21_V_per_m2": -2.17, "asymmetry": 0.68, "Vzz_axis": "at right angles to c", "isotope": "51V", "quadrupole_coupling_size_MHz": 2.73, "highest_NQR_line_MHz": 0.557}, "V2": {"Vzz_1e21_V_per_m2": -4.69, "asymmetry": 0.03, "Vzz_axis": "along c", "isotope": "51V", "quadrupole_coupling_size_MHz": 5.9, "highest_NQR_line_MHz": 1.26}, "Zn": {"Vzz_1e21_V_per_m2": 5.38, "asymmetry": 0.0, "isotope": "67Zn", "quadrupole_coupling_size_MHz": 15.9, "highest_NQR_line_MHz": 4.77}, "C": {"Vzz_1e21_V_per_m2": -0.45, "asymmetry": 0.0}}}, "structure": {"cell": {"a": 6.576, "c": 2.994}, "sites": [["V", "3f", 0.2365, 0, 0], ["V", "3g", 0.6506, 0, 0.5], ["Zn", "2c", "1/3", "2/3", 0], ["C", "1b", 0, 0, 0.5]], "relaxed_in": "r²SCAN", "starting_structure": "a calculated one from the Alexandria database"}, "ground_state": {"method": "r²SCAN", "program": "dft", "energy_above_hull_meV_per_atom": 71, "magnetic_order": "none"}, "notes_on_the_results": {"notes": ["By Löwdin's projections, V1's d orbitals hold 4.02 electrons, and dxy + dx²−y² − (dxz + dyz)/2 − dz² is −0.24, with z along the axis of Vzz; V2's d orbitals hold 4.08 electrons, and dxy + dx²−y² − (dxz + dyz)/2 − dz² is −0.08, with z along the axis of Vzz. These counts move charge from anions to cations, so they compare only between sites with like neighbours, and to about 0.03 electron. A positive imbalance makes Vzz more positive, but uneven p orbitals, which aren't counted, often outweigh it.", "At Zn and C, a coarser mesh of k-points may change the gradient by up to a quarter, or by 0.04 × 10²¹ V/m² where it is small."]}, "run_times": {"this_property": ["r²SCAN single point with electric field gradients (9 atoms, 4,563 k-points): 26 s on 16 vCPUs (AMD EPYC).", "r²SCAN single point with electric field gradients (9 atoms, 2,100 k-points): 38 s on 4 vCPUs (AMD EPYC).", "r²SCAN single point (9 atoms, 1,088 k-points): 35 s on 4 vCPUs (AMD EPYC).", "Together these used 12 vCPU-minutes."]}}